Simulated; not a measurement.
{"formula": "Fe4Ir2InSi", "space_group": "P-4m2", "property": "orbital make-up of the electronic states", "method": {"name": "r²SCAN, with Löwdin's projections of the states", "program": "our DFT code", "known_error": "In our tests on 61 crystals, our DFT code and VASP agreed within 0.05 eV on a centre and 1 point on a share nine times in ten, but another choice of orbitals often changes a share by 10 to 60% of itself, and typically moves a centre by 0.1 eV, or by 0.3 for an early metal's d and 0.7 for a metal's p."}, "notes": ["Our DFT code projects the states on free atoms' orbitals, made orthogonal by Löwdin's method, and our own script averages over energy, so counts and shares are approximate.", "A shell's centre is the mean energy of the middle 80% of its filled states, over all its element's atoms, and its marks are the means around their 10% and 90% points. Its count includes its share of the bonds, so a formally empty shell has one too.", "Energies are from the Fermi level, and states are counted down to −12 eV, or −17 for In 5s, In 5p and Si 3p. A shell may have gaps between its marks, so its centre is a mean and needn't be a level. Weight in a distant band can pull a mark far out, and the centre too.", "Densities of states are of both spins, and are converged to about 5%, except beside narrow peaks and in dips. Those at the Fermi level are averaged over about 0.1 eV, so beside a steep edge they take in its tail.", "The rest of the states lies in shells that aren't named, such as most elements' outer s, or in no orbital, as between the atoms. Most metals' empty p shells aren't projected on, so their neighbours' counts and shares take in part of that weight.", "These states are calculated without spin–orbit coupling, which would split In 5p and Ir 5d.", "The remaining notes are on the crystal's structure and ground state.", "r²SCAN puts the magnetic metals Cr, Fe and Co too low in energy beside many of their compounds, so one that has been made can seem unstable, most of all where that element is among its competing phases.", "r²SCAN can give a metal moments that are too large, or that the real one lacks, and can choose the wrong order."], "structure": {"cell": {"a": 4.136, "c": 6.296}, "sites": [["Fe", "1a", 0, 0, 0], ["Fe", "1c", 0.5, 0.5, 0.5], ["Fe", "2g", 0, 0.5, 0.2684], ["Ir", "2g", 0, 0.5, 0.7212], ["In", "1b", 0.5, 0.5, 0], ["Si", "1d", 0, 0, 0.5]], "relaxed_in": "r²SCAN", "starting_structure": "a calculated one from the Open Quantum Materials Database"}, "values": {"filled_shells": {"Fe 3d": {"electrons_per_atom": 6.7, "centre_eV": -2.83, "lower_mark_eV": -5.1, "upper_mark_eV": -0.8}, "Ir 5d": {"electrons_per_atom": 8.2, "centre_eV": -3.54, "lower_mark_eV": -5.9, "upper_mark_eV": -1.3}, "In 5s": {"electrons_per_atom": 1.2, "centre_eV": -7.32, "lower_mark_eV": -9.0, "upper_mark_eV": -2.9}, "In 5p": {"electrons_per_atom": 2.7, "centre_eV": -4.09, "lower_mark_eV": -7.2, "upper_mark_eV": -1.3}, "Si 3p": {"electrons_per_atom": 3.0, "centre_eV": -5.07, "lower_mark_eV": -7.3, "upper_mark_eV": -1.6}}, "states_at_the_fermi_level_per_eV_per_atom": 0.54, "mean_states_per_eV_per_atom_in_ranges_from_the_fermi_level": {"−1.5 to 0 eV": 0.72, "−0.3 to 0 eV": 0.57, "0 to 0.3 eV": 0.57, "0 to 1.5 eV": 0.62}, "shares_at_the_fermi_level_percent": {"Fe 3d": 57, "Ir 5d": 23, "Si 3p": 5, "In 5p": 5, "In 5s": 1, "the rest": 11}, "states_at_the_fermi_level_per_eV_per_atom_of_its_element": {"Fe 3d": 0.61, "Ir 5d": 0.5, "In 5s": 0.023, "In 5p": 0.2, "Si 3p": 0.2}}, "ground_state": {"method": "r²SCAN", "program": "our DFT code", "energy_above_hull_meV_per_atom": 106, "magnetic_order": "ferromagnetic"}, "notes_on_the_results": {"notes": ["Within 1.5 eV of the Fermi level the density of states, per eV and atom and averaged over about 0.1 eV, is highest (1.10) at the lower end of that range. Within 1.5 eV of the Fermi level it is lowest (0.41) at +0.55 eV."]}, "run_times": {"this_property": ["Our DFT code, r²SCAN single point with density of states (8 atoms, 486 k-points, 2,816-point k-mesh for the density of states, spin-polarised): 83 s on 16 vCPUs (Intel Xeon)."]}}